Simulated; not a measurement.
{"title": "NF₃ breaking its N–F bond, on bare GaN(10-10)", "sort": "an etchant's dissociation", "process": "chemical etching, by neutral molecules or atoms in a vacuum, with no ions, light or solvent", "equation": "the surface + NF₃(g) → 3 F (each on 1 Ga) + N (on 1 N), which frees N₂, with the surface's Ga88–N93 formed, and Ga77–N94 and Ga88–N94 parted", "notation": "A star marks an atom that is bound to the rest of the solid, a dot a dangling bond, and (g) one molecule or atom in the gas.", "surface": "bare GaN(10-10).", "molecules": ["NF₃, nitrogen trifluoride"], "series": [{"series": "A molecule breaks one of its bonds on a bare surface (the surface: bare GaN(10-10))", "what_changes": "the etchant", "here": "NF₃"}, {"series": "A molecule breaks one of its bonds on a bare surface (the etchant: NF₃)", "what_changes": "the surface and its site", "here": "bare GaN(10-10)"}], "method": {"slab": "The slab was cut from the bulk crystal, with 4 bilayers and a bare, relaxed back. The lowest 2 are held. For this record DFT relaxed all but the 48 held atoms of the slab's 96 (Ga₄₈N₄₈), in a periodic cell of 10.85 by 10.35 Å at 118° (0.99 nm²) that is 25 Å high. The cell's sides and the held atoms' places were set beforehand, with our DFT code, another plane-wave PAW code.", "dft": "Plane-wave PAW DFT in VASP 6.6.1, with a cutoff of 500 eV, the Γ point alone, Gaussian smearing of 0.01 eV and a dipole correction. Each gas is one molecule in a box, at the same cutoff. The PAW datasets are VASP's F_GW_new, Ga_d and N_GW_new, whose projectors are applied in real space on slabs. Structures were converged on r²SCAN+rVV10's own forces, to 0.03 eV/Å unless a doubt says otherwise, by our optimiser, in which a learned potential only chooses the next point. Each energy is then a single point from a fresh start, with its total moment held at a whole number. Where a closed shell on a slab had orbitals that polarise easily, or a narrow gap, a start with opposed moments was tried too, and a triplet if that won, if the gap was narrow or, in r²SCAN+rVV10, if one atom had filled and empty levels close together. A molecule with a small gap was tried at other total moments. Other methods began from r²SCAN+rVV10's moments, and on a slab kept an open shell's total. The lowest state is given, and that search can miss a lower one. The values in HSE06-D3(BJ), rev-vdW-DF2 and RPBE are such single points on r²SCAN+rVV10's structures, and not those methods' own minima or saddles. RPBE has no dispersion term, so can put a state that dispersion binds, as it does a large adsorbed molecule, far too high. Short launches in RPBE start each run, seed its spins, and print the charges of r²SCAN+rVV10's orbitals, which they then hold still. Their energies and forces, of which VASP can warn, aren't used. HSE06's exact exchange is on VASP's coarser grid (PRECFOCK = Fast), which by an estimate puts about 1% of such cases off by 0.02 to 0.05 eV, or over 10% of a small value.", "search": "Paths were searched with the potential PET-MAD (PET-MAD-S 1.6, learned from r²SCAN without spin), with D3(BJ) added. From 3 choices of reacting atoms it relaxed 125 poses with the bonds half made, tried to climb from 18 of them to saddles, and drove the bonds from 10 other starts, and found 13 paths, repeats included. 2 of the lowest paths were then tried in DFT. The record gives one that runs downhill from the gas if there is one, and otherwise the lowest, preferring those without side reactions. Each saddle has a negative curvature in DFT, and was followed down on both sides. A lower path, or another reaction altogether, may exist. Any barrier between the gas and the path's start wasn't searched for in DFT. Beside those counts, a second search from 33 new starts, with another learned potential, offered DFT no further path. The lowest product was sought from poses of the whole gas, and then by 209 relaxations in another learned potential, with the fragments set down at random sites or as in like cases' products. DFT relaxed 2 of the forms that those searches gave. The times that are listed leave out those searches' runs on the potentials.", "zero_point_terms": "They are harmonic, from the vibrations of 12 atoms at and around the reacting bonds, with all the others held. DFT's are from central differences of 0.03 Å, which soften the turning of an X–H, so that a free H₂'s or HF's reads up to about 200i cm⁻¹. "}, "known_errors": ["This sort of step hasn't been checked against measurements. Where 17 saddles from the same search were set against experiments, mostly for small molecules on silicon and metals, r²SCAN+rVV10's energy from the gas was off by 0.38 eV on average (70% of their mean size), and too low in 16. These checks, and any counts of repeated searches, are from calculations in our DFT code, another code. The quickest 26 of 28 steps that were searched afresh in both codes had the same sort of outcome, though in one a search found only a part of the path. Their r²SCAN+rVV10 barriers and other energies differed by a mean 0.018 eV (under 2%), and by at most 0.05 eV but for two reaction energies (0.13 and 0.28 eV), whose searches probably found different products. The other 2 weren't compared.", "In a random 44 steps with a whole barrier, a harder search from another seed moved that by a mean 0.04 eV (3%), and lowered no highest saddle by over 0.05 eV, but in two it found only a barrier 0.3 or 0.5 eV (5 or 48%) higher. Of eight with a partial or stray path, it lowered one by 1.05 eV (75% of those barriers' mean). Of 11 with no barrier, it gave a saddle in one. ", "Energies are electronic ones, extrapolated to no smearing, with no zero-point, thermal or entropy terms and no spin–orbit coupling. They hold for this slab and coverage, and the slab's size wasn't varied for this case.", "The usual search tries only some starts, at nearby pairs of sites, so for a dissociation it can miss a much easier route, such as an attack from another side or by a farther atom."], "doubts": ["Some of these results are doubtful; see the notes after them."], "reacting_bonds": {"mechanism_searched": "One N–F bond parts. The halves were drawn towards open atoms of the surface, but are free to end anywhere, or to part further.", "site_and_mechanism": "with F drawn to Ga and N to N", "bonds_to_break": ["F98–N97"], "pairs_that_the_search_drew_together": ["Ga85–F98", "N92–N97"]}, "outcome": "One saddle was found on the path. The lowest product found with no other bond of the gas parted is F (on 1 Ga) + NF₂ (on 1 N).", "values": [{"quantity": "barrier", "definition": "The energy of the saddle less that of the adsorbed complex. The path itself starts 0.07 eV above the latter, and no barrier between those two was calculated.", "eV": {"r²SCAN+rVV10": 0.1, "HSE06-D3(BJ)": 0.41, "rev-vdW-DF2": 0.04, "RPBE": 0.12}, "agreement": "The slab's 3 methods with dispersion span 0.37 eV.", "zero_point_term_to_add_eV": {"r²SCAN+rVV10": -0.06}}, {"quantity": "saddle's energy from the gas", "definition": "The energy of the saddle less that of the reactants apart. It's negative where the saddle lies below the gas's level.", "eV": {"r²SCAN+rVV10": -0.32, "HSE06-D3(BJ)": 0.09, "rev-vdW-DF2": -0.24, "RPBE": 0.29}, "agreement": "The slab's 3 methods with dispersion disagree on the sign, and span 0.41 eV, or 128% of r²SCAN+rVV10's value. RPBE, without dispersion, has the opposite sign to r²SCAN+rVV10.", "zero_point_term_to_add_eV": {"r²SCAN+rVV10": -0.02}}, {"quantity": "reverse barrier", "definition": "The energy of the saddle less that of the path's end.", "eV": {"r²SCAN+rVV10": 7.85, "HSE06-D3(BJ)": 8.15, "rev-vdW-DF2": 7.39, "RPBE": 7.67}, "agreement": "The slab's 3 methods with dispersion span 0.76 eV, or 10% of r²SCAN+rVV10's value.", "zero_point_term_to_add_eV": {"r²SCAN+rVV10": -0.02}}, {"quantity": "largest rise", "definition": "Each method's own largest rise from one state to a later one, between the reactants and the products, among the states that it calculated. In r²SCAN+rVV10 it's from the adsorbed complex to the saddle.", "eV": {"r²SCAN+rVV10": 0.1, "HSE06-D3(BJ)": 0.41, "rev-vdW-DF2": 0.04, "RPBE": 0.29}, "agreement": "The slab's 3 methods with dispersion span 0.37 eV.", "zero_point_term_to_add_eV": {"r²SCAN+rVV10": -0.06}}, {"quantity": "adsorption energy", "definition": "The energy of the adsorbed complex less that of the reactants apart. It's negative where the gas binds, before it reacts. Only places near the reacting sites were searched.", "eV": {"r²SCAN+rVV10": -0.42, "HSE06-D3(BJ)": -0.32, "rev-vdW-DF2": -0.28, "RPBE": 0.17}, "agreement": "The slab's 3 methods with dispersion agree on the sign, and span 0.14 eV, or 33% of r²SCAN+rVV10's value. RPBE, without dispersion, has the opposite sign to r²SCAN+rVV10.", "zero_point_term_to_add_eV": {"r²SCAN+rVV10": 0.04}}, {"quantity": "reaction energy", "definition": "The energy of the path's end less that of the reactants apart. It's negative where the step releases energy. The product is the minimum in which this path ends, and may not be the lowest.", "eV": {"r²SCAN+rVV10": -8.16, "HSE06-D3(BJ)": -8.06, "rev-vdW-DF2": -7.63, "RPBE": -7.38}, "agreement": "The slab's 3 methods with dispersion agree on the sign, and span 0.53 eV, or 6% of r²SCAN+rVV10's value. RPBE, without dispersion, has the same sign as r²SCAN+rVV10.", "zero_point_term_to_add_eV": {"r²SCAN+rVV10": 0.01}}, {"quantity": "reaction energy to the lowest product found, with no further reaction", "definition": "The energy of the same bond's splitting, to the lowest product of a separate search over sites and conformers, which a learned potential proposed and DFT relaxed. No path to that product was calculated. This case's series take this value. In it N97 is bonded to N91, F99 and F100; F98 is bonded to Ga85. The path's own product is lower, but has reacted further.", "eV": {"r²SCAN+rVV10": -3.67, "HSE06-D3(BJ)": -3.52, "rev-vdW-DF2": -3.4, "RPBE": -2.69}, "agreement": "The slab's 3 methods with dispersion agree on the sign, and span 0.27 eV, or 7% of r²SCAN+rVV10's value. RPBE, without dispersion, has the same sign as r²SCAN+rVV10."}], "rate_constants": {"about": "log₁₀ of rates in s⁻¹ over one saddle at one site, by harmonic transition-state theory. Each takes its method's energies, and r²SCAN+rVV10's quantum vibrations of the atoms that the zero-point terms cover, with those under 50 cm⁻¹ raised to that. The spread is that of the methods with dispersion. It isn't the whole error, since tunnelling, other paths, anharmonic motion and the other atoms' entropy are left out. None is given where a barrier is too low for the theory, or from a molecule that the method binds by under 3kT. They haven't been checked against measurements, and aren't rates of growth or etching.", "tables": [{"of": "From the gas over the saddle. It's for a free site and an ideal gas at 1 Torr, and holds while adsorbed molecules mostly desorb again. None is given where they would mostly fill the site.", "rates": [{"celsius": 25, "log10_per_second": {"r²SCAN+rVV10": null, "HSE06-D3(BJ)": 0.2, "rev-vdW-DF2": null, "RPBE": -3.3}}, {"celsius": 250, "log10_per_second": {"r²SCAN+rVV10": null, "HSE06-D3(BJ)": 1.1, "rev-vdW-DF2": 4.3, "RPBE": -0.8}}, {"celsius": 600, "log10_per_second": {"r²SCAN+rVV10": 4.2, "HSE06-D3(BJ)": 1.9, "rev-vdW-DF2": 3.8, "RPBE": 0.7}, "spread_in_decades": 2.3}]}, {"of": "From the adsorbed complex over the saddle. The molecule can desorb instead, so this doesn't rank gases by how readily they react.", "rates": [{"celsius": 25, "log10_per_second": {"r²SCAN+rVV10": 11.9, "HSE06-D3(BJ)": 6.7, "rev-vdW-DF2": null, "RPBE": null}}, {"celsius": 250, "log10_per_second": {"r²SCAN+rVV10": null, "HSE06-D3(BJ)": 9.4, "rev-vdW-DF2": null, "RPBE": null}}, {"celsius": 600, "log10_per_second": {"r²SCAN+rVV10": null, "HSE06-D3(BJ)": 11.0, "rev-vdW-DF2": null, "RPBE": null}}]}, {"of": "Backwards from the path's end over the saddle. ", "rates": [{"celsius": 25, "log10_per_second": {"r²SCAN+rVV10": -119.5, "HSE06-D3(BJ)": -124.6, "rev-vdW-DF2": -111.8, "RPBE": -116.6}, "spread_in_decades": 12.8}, {"celsius": 250, "log10_per_second": {"r²SCAN+rVV10": -62.6, "HSE06-D3(BJ)": -65.5, "rev-vdW-DF2": -58.2, "RPBE": -60.9}, "spread_in_decades": 7.3}, {"celsius": 600, "log10_per_second": {"r²SCAN+rVV10": -32.4, "HSE06-D3(BJ)": -34.1, "rev-vdW-DF2": -29.8, "RPBE": -31.4}, "spread_in_decades": 4.3}]}]}, "notes": ["In the potential, 2 of the 13 paths that were found reached the product with no saddle."], "states": {"about": "All of these are r²SCAN+rVV10's, unless a key names another method. An atom's number is its place in the cell, and a bonded neighbour is any atom within about 1.3 times the sum of the covalent radii, which at a saddle can be a mere contact. Energies count from the surface before the step, with any arriving gas far away. An imaginary wavenumber is from DFT's curvature along a direction that the optimiser's model gave, so its size is roughly a lower limit. Stiff vibrations are the harmonic ones above 1300 cm⁻¹, of the atoms around the reacting bonds alone. A slab's gap and edges are those of the whole thin slab at its k-points, surface states and underside included, so they aren't the material's own. Where a molecule has no bound empty level, its LUMO is a state of its box. The dipole is the whole cell's, and is positive where its positive end is on top. Bader's charges are from VASP's smooth valence density, in basins that critic2 found, and in tests lay up to 0.23 e from those of our DFT code (about 6% of Si's, and 10% of H's). ", "in_order": [{"state": "the surface before the step", "is": "a minimum", "bonded_neighbours_Å": {"Ga85": "N91 1.81, N79 1.90, N81 1.90", "N92": "Ga86 1.81, Ga75 1.89, Ga73 1.89"}, "bader_charges_e": {"Ga85": 1.5, "N92": -1.53}, "gap_eV": {"r²SCAN+rVV10": 1.92, "HSE06-D3(BJ)": 2.82}, "band_edges_from_the_vacuum_eV": {"r²SCAN+rVV10": {"highest_filled": -5.88, "lowest_empty": -3.96}, "HSE06-D3(BJ)": {"highest_filled": -6.32, "lowest_empty": -3.5}}, "dipole_e_Å": -0.02}, {"state": "the arriving gas", "is": "a molecule of NF₃", "lengths_Å": {"F98–N97": 1.38}, "bonded_neighbours_Å": {"N97": "F100 1.38, F99 1.38, F98 1.38", "F98": "N97 1.38"}, "bader_charges_e": {"N97": 0.9, "F98": -0.3}, "homo_lumo_gap_eV": {"r²SCAN+rVV10": 8.01, "HSE06-D3(BJ)": 9.67}}, {"state": "the adsorbed complex", "is": "a minimum off the path, the lowest that was found with the gas whole, which may lie at another site", "energy_eV": -0.42, "lengths_Å": {"F98–N97": 1.37, "N97–Ga87": 2.45, "F98–Ga87": 3.21}, "bonded_neighbours_Å": {"Ga87": "N93 1.82, N83 1.91, N81 1.91, N97 2.45", "N97": "F100 1.37, F99 1.37, F98 1.37, Ga87 2.45", "F98": "N97 1.37"}, "bader_charges_e": {"Ga87": 1.55, "N97": 0.85, "F98": -0.28, "sum over the atoms from the gas": 0.0}, "gap_eV": {"r²SCAN+rVV10": 1.94, "HSE06-D3(BJ)": 2.85}, "dipole_e_Å": 0.15, "other_bonds_since_the_reactants": "Ga87–N97 formed"}, {"state": "the path's start", "is": "a minimum", "energy_eV": -0.35, "lengths_Å": {"F98–N97": 1.45, "Ga85–F98": 2.42, "N92–N97": 2.96}}, {"state": "the saddle", "is": "a saddle", "energy_eV": -0.32, "lengths_Å": {"F98–N97": 1.63, "Ga85–F98": 2.1, "N92–N97": 2.87}, "imaginary_wavenumber_per_cm": 260, "bonded_neighbours_Å": {"Ga85": "N91 1.83, N79 1.92, N81 1.92, F98 2.10", "N92": "Ga86 1.81, Ga73 1.89, Ga75 1.89", "N97": "F99 1.33, F100 1.36, F98 1.63", "F98": "N97 1.63, Ga85 2.10"}, "bader_charges_e": {"Ga85": 1.63, "N92": -1.53, "N97": 0.88, "F98": -0.43, "sum over the atoms from the gas": -0.1}, "gap_eV": {"r²SCAN+rVV10": 0.74, "HSE06-D3(BJ)": 1.55}, "dipole_e_Å": 0.19}, {"state": "the path's end", "is": "a minimum", "energy_eV": -8.16, "lengths_Å": {"F98–N97": 3.86, "Ga85–F98": 1.77, "N92–N97": 3.61}, "stiff_vibrations_per_cm": [1727], "bonded_neighbours_Å": {"Ga85": "F98 1.77, N91 1.85, N79 1.99, N81 2.03", "N92": "Ga86 1.82, Ga75 1.83, Ga73 1.90", "N97": "N94 1.10", "F98": "Ga85 1.77"}, "bader_charges_e": {"Ga85": 1.73, "N92": -1.48, "N97": 0.23, "F98": -0.74, "sum over the atoms from the gas": -1.96}, "gap_eV": {"r²SCAN+rVV10": 1.71, "HSE06-D3(BJ)": 2.58}, "dipole_e_Å": -0.95, "other_bonds_since_the_reactants": "Ga87–F100, Ga88–N93, Ga88–F99 and N94–N97 formed, and Ga75–N94, Ga77–N94, Ga88–N94, N97–F99 and N97–F100 parted"}]}, "structures": {"about": "Positions in Å of the reacting groups and the atoms that hold them, with the vacuum along +z. The minima and saddles are r²SCAN+rVV10's. The slab is periodic in its plane, so two bonded atoms may be printed a cell apart.", "the path's start": "Ga73 -2.47 4.54 14.35; Ga75 0.33 6.06 14.34; N79 -3.39 6.25 14.25; N81 -0.60 7.77 14.25; Ga85 -2.39 7.73 14.91; Ga86 0.08 3.18 14.88; Ga87 0.40 9.25 14.88; Ga88 2.87 4.70 14.88; N91 -3.25 9.31 15.16; N92 -0.77 4.75 15.15; N94 2.02 6.27 15.16; N97 -0.36 6.82 17.23; F98 -1.79 7.07 17.16; F99 -0.29 5.99 18.28; F100 0.08 8.02 17.77", "the saddle": "Ga73 -2.46 4.54 14.35; Ga75 0.33 6.05 14.31; N79 -3.38 6.25 14.26; N81 -0.60 7.76 14.24; Ga85 -2.36 7.71 14.99; Ga86 0.09 3.17 14.88; Ga87 0.41 9.24 14.87; Ga88 2.88 4.68 14.88; N91 -3.24 9.30 15.15; N92 -0.76 4.74 15.14; N94 2.01 6.26 15.16; N97 -0.29 6.73 17.16; F98 -1.84 7.19 16.96; F99 -0.44 5.80 18.10; F100 0.15 7.81 17.87", "the path's end": "Ga73 -2.47 4.55 14.38; Ga75 0.04 6.09 14.20; N79 -3.39 6.26 14.27; N81 -0.60 7.86 14.29; Ga85 -2.37 7.64 15.26; Ga86 0.14 3.13 14.90; Ga87 0.38 9.30 15.21; Ga88 3.45 3.63 15.34; N91 -3.24 9.27 15.15; N92 -0.73 4.71 15.13; N94 1.88 6.46 15.89; N97 1.82 6.45 16.99; F98 -2.01 6.91 16.83; F99 3.17 4.16 16.99; F100 0.95 8.96 16.85"}, "notes_on_the_results": {"doubts": ["By the path's end, N97–F99 and N97–F100 parted too. The search didn't ask for that, and the energies include it."]}, "run_times": ["search for the step's paths with the learned potential PET-MAD and D3(BJ) (100 atoms): 3,275 s on 16 vCPUs (AMD EPYC).", "starts for a second search with the learned potential PET-MAD and D3(BJ) (100 atoms): 310 s on 8 vCPUs (AMD EPYC).", "searches for saddles and their ends with a learned potential, and not DFT (100 atoms): 113 s on one shared H100.", "r²SCAN+rVV10 relaxation in VASP, with the learned potential PET-MAD choosing the steps (96 atoms): 570 s on 16 vCPUs (AMD EPYC).", "r²SCAN+rVV10 single point in VASP, after a rough start in RPBE, 9 runs (96 to 100 atoms): 278 to 1,258 s each on 32 vCPUs (AMD EPYC, Intel Xeon).", "r²SCAN+rVV10 relaxation of a molecule in VASP, with the learned potential PET-MAD choosing the steps (4 atoms): 192 s on 8 vCPUs (AMD EPYC).", "r²SCAN+rVV10 single point of a molecule in VASP, after a rough start in RPBE (4 atoms): 182 s on 8 vCPUs (AMD EPYC).", "r²SCAN+rVV10 search for saddles and their ends in VASP, with the learned potential PET-MAD choosing the steps (100 atoms): 12,045 s on 32 vCPUs (AMD EPYC).", "r²SCAN+rVV10 relaxation in VASP, with the learned potential PET-MAD choosing the steps, 5 runs (100 atoms): 317 to 1,265 s each on 32 vCPUs (AMD EPYC, Intel Xeon).", "rev-vdW-DF2 single point in VASP, after a rough start in RPBE, 5 runs (96 to 100 atoms): 345 to 747 s each on 16 vCPUs (AMD EPYC, Intel Xeon).", "RPBE single point in VASP, after a rough start in RPBE, 5 runs (96 to 100 atoms): 190 to 906 s each on 16 vCPUs (AMD EPYC, Intel Xeon).", "HSE06-D3(BJ) single point in VASP, after a rough start in RPBE, 5 runs (96 to 100 atoms): 629 to 1,253 s each on 32 vCPUs (AMD EPYC, Intel Xeon).", "rev-vdW-DF2 single point of a molecule in VASP, after a rough start in RPBE (4 atoms): 37 s on 8 vCPUs (AMD EPYC).", "RPBE single point of a molecule in VASP, after a rough start in RPBE (4 atoms): 19 s on 8 vCPUs (AMD EPYC).", "HSE06-D3(BJ) single point of a molecule in VASP, after a rough start in RPBE (4 atoms): 32 s on 8 vCPUs (AMD EPYC).", "r²SCAN+rVV10 force constants by finite differences in VASP, 4 runs (96 to 100 atoms): 3,549 to 10,707 s each on 32 vCPUs (AMD EPYC, Intel Xeon).", "r²SCAN+rVV10 force constants by finite differences in VASP (4 atoms): 621 s on 8 vCPUs (AMD EPYC)."]}